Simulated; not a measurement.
{"formula": "Sr(OH)2", "space_group": "Pnma", "property": "relaxed structure and ground state", "method": {"name": "PBE0", "program": "dft", "in_general": "The crystal is relaxed with density functional theory in a plane-wave PAW code, using PBE0, a hybrid functional with a quarter of exact exchange, with spin. DFT starts from a learned potential's guess (PET-MAD or PET-OMat) where that lies near the starting structure, and from the starting structure too where the guess goes far. A few collinear magnetic orders are tried wherever a moment survives, and the relaxation keeps the starting symmetry unless such an order lowers it. All this is at 0 K, for perfectly ordered crystals, without zero-point energy, spin–orbit coupling, a Hubbard U or long-range dispersion forces. Here r²SCAN relaxes each crystal first and searches its magnetic orders. PBE0 then relaxes it again on a coarser k-mesh, and its energy is corrected to the usual mesh by the change that r²SCAN shows between the two. In HSE06, where we tested it, that leaves an error of about 2 meV per atom in an insulator, and up to 20 in a metal. Where both functionals give a crystal no moments and a gap of over 0.15 eV, and r²SCAN shows that the coarser mesh displaces its structure, that is corrected in the same way."}, "structure": {"cell": {"a": 9.962, "b": 3.929, "c": 6.049}, "sites": [["Sr", "4c", 0.159, 0.25, 0.0985], ["O", "4c", 0.3691, 0.25, 0.8678], ["O", "4c", 0.3964, 0.25, 0.3471], ["H", "4c", 0.4075, 0.25, 0.1884], ["H", "4c", 0.4654, 0.25, 0.8716]], "relaxed_in": "PBE0", "starting_structure": "a calculated one from the Materials Project", "before_relaxation": {"space_group": "Pnma", "cell": {"a": 9.838, "b": 3.913, "c": 6.011}, "sites": [["Sr", "4c", 0.1595, 0.25, 0.1024], ["O", "4c", 0.3752, 0.25, 0.8731], ["O", "4c", 0.3937, 0.25, 0.3457], ["H", "4c", 0.4079, 0.25, 0.1849], ["H", "4c", 0.4735, 0.25, 0.8713]]}}, "values": {"volume_Å3_per_atom": 11.84, "density_g_per_cm3": 3.41, "formation_energy_eV_per_atom": -1.902, "band_gap_eV": 6.59, "least_direct_gap_eV": 6.75, "magnetic_order": "none"}, "notes_on_the_results": {"notes": ["Relaxed Sr(OH)₂: space group Pnma, 20 atoms in the primitive cell, 11.84 Å³ per atom, 3.41 g/cm³", "Neighbours: Sr has 7 O at 2.52 to 2.80 Å. O1 has 1 H at 0.96 Å and 3 Sr (1 at 2.52 and 2 at 2.57 Å). O2 has 1 H at 0.97 Å and 4 Sr (2 at 2.54, 1 at 2.64 and 1 at 2.80 Å). H1 has 1 O at 0.97 Å, and faces 1 O at 1.98 Å (O–H···O 162°). H2 has 1 O at 0.96 Å, and faces 2 O at 2.74 Å (O–H···O 119°, beyond van der Waals contact). The shortest Sr–Sr distance is 3.91 Å.", "Formation energy: −1.902 eV per atom, from fcc Sr (space group Fm-3m), O₂ molecules and H₂ molecules.", "Magnetism: no moments.", "r²SCAN had relaxed the crystal to 11.63 Å³ per atom.", "Band gap (PBE0): 6.59 eV, indirect, from the zone-boundary point k = (0, 0, 0.5) to Γ. The least direct gap is 6.75 eV, at Γ. On this structure r²SCAN's gap is 4.72 eV, and its least direct gap is 4.88 eV. Here k is in the reciprocal axes of the conventional cell."]}, "run_times": {"this_calculation": ["r²SCAN single point, 4 runs (20 atoms): from 4 s (18 k-points) to 22 s (168 k-points) on 4 vCPUs, summing to 47 s.", "r²SCAN relaxation (20 atoms, 40 k-points, 6 steps): 13 s on 4 vCPUs (AMD EPYC).", "PBE0 relaxation (20 atoms, 18 k-points, 6 steps): 31 s on 16 vCPUs (Intel Xeon).", "r²SCAN single point with band energies (20 atoms, 40 k-points, bands at 78 k-points): 5 s on 16 vCPUs (AMD EPYC).", "r²SCAN single point with band energies, 2 runs (20 atoms, 40 k-points): 4 s (bands at 7 k-points) and 6 s (bands at 15 k-points) on 4 vCPUs (AMD EPYC).", "PBE0 single point with band energies (20 atoms, 30 k-points, bands at 1 k-point): 12 s on 16 vCPUs (AMD EPYC).", "Together these used 17 vCPU-minutes."]}}